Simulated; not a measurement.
{"formula": "LuCrO3", "space_group": "Pnma", "property": "refractive index and optical absorption", "method": {"name": "r²SCAN+U by independent particles, moved to HSE06's gap, without excitons, local fields, phonons or spin–orbit coupling", "program": "dft", "known_error": "We have no test on magnets, and in our tests on 54 other crystals with direct gaps over 1.2 eV, it missed the refractive index measured below the gap by 3% on average."}, "notes": ["In a magnet one shift for all transitions is crude, and those within an ion's own shell, which colour many such crystals, are missing.", "r²SCAN puts lutetium's filled 4f level too high, so it may form the valence top here or mix into it, where a real crystal's doesn't.", "The onsets share the error of HSE06's gap. In our tests on 44 magnetic insulators of 3d metals, HSE06 missed the measured gap, mostly an edge of absorption, by 0.7 eV on average, and was usually too wide.", "The remaining notes are on the crystal's structure and ground state.", "In our tests on oxides, the gap in r²SCAN with a U missed measured ones by 0.5 eV on average, and was about as often too wide as too narrow.", "r²SCAN+U can choose the wrong magnetic order, or give one to a crystal that really has none."], "structure": {"cell": {"a": 5.502, "b": 7.485, "c": 5.167}, "sites": [["Lu", "4c", 0.0716, 0.25, 0.479], ["Cr", "4a", 0, 0, 0], ["O", "4c", 0.4566, 0.25, 0.6185], ["O", "8d", 0.1952, 0.5597, 0.6893]], "relaxed_in": "r²SCAN+U (U = 1 eV on Cr)", "starting_structure": "a calculated one from the Materials Project"}, "values": {"refractive_index_at_long_wavelengths": 2.12, "electronic_permittivity": 4.49, "refractive_index_at_589_nm": 2.16, "refractive_index_at_589_nm_by_polarisation": {"along a": 2.18, "along b": 2.14, "along c": 2.16}, "birefringence_at_long_wavelengths": 0.038, "birefringence_at_589_nm": 0.041, "abbe_number": 38, "onset_of_direct_absorption_at_1_per_μm_eV": 4.69, "onset_above_band_gap_eV": 0.23, "onset_of_direct_absorption_at_10_per_μm_eV": 5.28, "direct_absorption_at_589_nm_per_μm": 0, "efficiency_of_an_ideal_solar_cell_0.5_μm_thick_by_direct_absorption_percent": 0.0}, "ground_state": {"method": "r²SCAN+U", "program": "dft", "energy_above_hull_meV_per_atom": 0, "magnetic_order": "antiferromagnetic"}, "notes_on_the_results": {"notes": ["Every transition is moved up by 1.47 eV, which makes the least direct gap 4.52 eV, as in HSE06. The band gap in HSE06 is 4.46 eV, and without phonons nothing is absorbed between the two.", "The transition across r²SCAN+U's least direct gap, at Γ, is forbidden or nearly so: its Kane energy 2|p|²/m is under 0.01 eV. The first transition at that point whose mean Kane energy is 1 eV or more lies 1.25 eV higher.", "Some polarisation reaches 1 per μm at 4.66 eV, and at 4.77 eV all of them do, a spread of 0.11 eV. By axis, it is first reached at 4.69 eV along a, 4.66 eV along b and 4.77 eV along c.", "Up to 12 eV, the mean ε₂, smoothed, has peaks of 1.0 at 5.4 eV, 5.2 at 7.5 eV, 5.7 at 9.0 eV and 6.1 at 10.2 eV."]}, "run_times": {"this_property": ["HSE06 single point with band energies (20 atoms, 24 k-points, bands at 6 k-points, spin-polarised): 60 s on 16 vCPUs (AMD EPYC).", "r²SCAN+U single point with independent-particle optics, 2 runs (20 atoms, 200 k-points, spin-polarised): 67 s (1 k-point for the optics, 70 empty bands) and 25 min (91 empty bands) on 16 vCPUs (AMD EPYC).", "Together these used 7.3 vCPU-hours."]}}